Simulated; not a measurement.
{"formula": "TiRuRh6", "space_group": "P4/mmm", "property": "Bader charges", "method": {"name": "r²SCAN, with Bader's analysis of the density", "program": "our DFT code", "known_error": "In our tests on over 100 crystals, our DFT code's and VASP's mean charges of an element differed by 0.01 e in the median, and by about 0.3 e at most, in perchlorates, where our DFT code's match a calculation with all the electrons."}, "notes": ["A Bader charge is not an oxidation state: in a salt it's usually smaller, and in an alloy it also counts how the atoms share the space.", "Our own script averages the atoms' charges, and gives any maximum of the density on a bond between two like atoms of a non-metal or metalloid to those atoms.", "Electrons between the atoms, as in an electride, count as an atom's unless the density has a maximum there.", "The remaining notes are on the crystal's structure and ground state.", "r²SCAN can give a metal moments that are too large, or that the real one lacks, and can choose the wrong order."], "caution": "The crystal's structure or ground state is in some doubt; see the notes after the results.", "values": {"mean_charges_e": {"Ti": 1.55, "Ru": 0.26, "Rh": -0.3}, "mean_basin_volumes_Å3": {"Ti": 8.9, "Ru": 13.6, "Rh": 14.7}}, "structure": {"cell": {"a": 5.388, "c": 3.822}, "sites": [["Ti", "1a", 0, 0, 0], ["Ru", "1c", 0.5, 0.5, 0], ["Rh", "2f", 0, 0.5, 0], ["Rh", "4k", 0.252, 0.252, 0.5]], "relaxed_in": "r²SCAN", "starting_structure": "a calculated one from the Alexandria database"}, "ground_state": {"method": "r²SCAN", "program": "our DFT code", "energy_above_hull_meV_per_atom": 50, "magnetic_order": "ferromagnetic"}, "notes_on_the_results": {"notes": ["The remaining notes are on the crystal's structure and ground state.", "The ground state leaves out spin–orbit coupling, which is strong on Ru, and can change or remove the moments, and with them the order and any gap."]}, "run_times": {"this_property": ["Our DFT code, r²SCAN single point with Bader charges (8 atoms, 896 k-points, spin-polarised): 87 s on 4 vCPUs (AMD EPYC)."]}}